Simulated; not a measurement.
{"formula": "Ga2S3", "space_group": "Imm2", "property": "lattice thermal conductivity", "of": {"temperature_K": 600}, "method": {"name": "the phonons' Boltzmann equation with three-phonon, four-phonon and isotope scattering, and wave-like tunnelling between branches, on forces from r²SCAN", "program": "The DFT code, phono3py 4.13 and FourPhonon 1.3, with our own scripts for the force constants", "known_error": "In our test of r²SCAN near 300 K on 44 crystals that are bonded in three dimensions, it lay typically 13% above single crystals' measured values and 50% above polycrystals', and one in ten was off by a factor of 2."}, "notes": ["The conductivity is a mean over directions, for the perfect lattice as it is at 0 K, whether or not that survives to this temperature.", "The force constants were fitted to the forces in 218 randomly displaced supercells, with Born charges found by perturbation theory with r²SCAN.", "The strongest bonds set the cubic forces' share, which says little of a loosely held atom.", "The carriers' medians are weighted by the heat that each mode carries, and that of the free path needn't be the product of the other two. These medians follow whichever modes still carry the heat, so more scattering can raise them.", "The carriers' speed along a direction is only its part that way, and the figures that name no direction are of the mean.", "Branches are counted from the lowest at each wavevector.", "The phonons' mesh has 2,210 wavevectors, and a listed mode's share of the heat is that of all its equivalent wavevectors together. The modes nearest Γ also stand for the longer waves that the mesh misses, so their shares, and those of the lowest frequencies, depend on the mesh. The four-phonon rates are sampled at random, so the lifetime and share of a mode that is scattered mostly that way can be far off.", "Tunnelling between branches is in the conductivity, and is left out of the shares of the heat and of the medians.", "The grains' walls are taken to scatter every phonon. The values by axis within one grain have the bulk crystal's tunnelling.", "An element's sites are numbered in the order in which the structure lists them.", "Wavevectors q are in the reciprocal axes of the conventional cell. After ≡ comes the shortest equivalent one.", "The remaining notes are on the crystal's structure and ground state.", "The gap in r²SCAN is typically 20 to 30% too narrow, by our tests."], "values": {"conductivity_W_per_m_K": 6.1, "conductivity_by_axis_W_per_m_K": {"a": 9.4, "b": 4.7, "c": 4.2}, "isotopically_pure_conductivity_W_per_m_K": 6.1, "conductivity_in_100_nm_grains_W_per_m_K": 4.1, "conductivity_by_axis_within_one_100_nm_grain_W_per_m_K": {"a": 6.7, "b": 3.0, "c": 2.5}, "frequency_below_which_heat_is_carried_in_100_nm_grains_cm-1": {"50%": 67, "90%": 130}, "percent_of_heat_by_the_lowest_three_branches_in_100_nm_grains": 78, "lattice_thermal_diffusivity_mm2_per_s": 3.3, "isochoric_heat_capacity_MJ_per_m3_K": 1.83, "heat_carriers": {"median_free_path_nm": 38, "median_speed_km_per_s": 2.5, "median_lifetime_ps": 14, "percent_of_heat_capacity_that_carries_half_the_heat": 1.6}, "heat_carriers_along_the_best_direction": {"median_speed_km_per_s": 2.2, "median_lifetime_ps": 9.3, "percent_of_heat_capacity_that_carries_half_the_heat": 1.5}, "heat_carriers_along_the_worst_direction": {"median_speed_km_per_s": 1.9, "median_lifetime_ps": 20, "percent_of_heat_capacity_that_carries_half_the_heat": 0.45}, "frequency_below_which_heat_is_carried_cm-1": {"50%": 54, "90%": 120}, "percent_of_heat_by_frequency_cm-1": {"0 to 20": 10, "20 to 40": 26, "40 to 60": 21, "60 to 80": 17, "80 to 100": 10, "100 to 120": 7, "120 to 140": 5, "over 140": 5}, "percent_of_heat_by_branch": {"1": 29, "2": 26, "3": 29, "4": 5, "5": 4, "6": 3, "7 to 15": 3}, "modes_that_carry_the_most_heat": [{"branch": 3, "at": "q = (1/17, 1/5, 1/13)", "equivalent_wavevectors": 8, "frequency_cm-1": 39, "speed_km_per_s": 4.1, "lifetime_ps": 37, "percent_of_heat": 2.1}, {"branch": 3, "at": "q = (1/17, 1/5, 0)", "equivalent_wavevectors": 4, "frequency_cm-1": 33, "speed_km_per_s": 4.7, "lifetime_ps": 40, "percent_of_heat": 1.7}, {"branch": 3, "at": "q = (0, 0, 1/13)", "equivalent_wavevectors": 2, "frequency_cm-1": 18, "speed_km_per_s": 3.6, "lifetime_ps": 130, "percent_of_heat": 1.6}, {"branch": 1, "at": "q = (1/17, 1/5, 1/13)", "equivalent_wavevectors": 8, "frequency_cm-1": 21, "speed_km_per_s": 2.5, "lifetime_ps": 73, "percent_of_heat": 1.5}, {"branch": 3, "at": "q = (0, 1/5, 0)", "equivalent_wavevectors": 2, "frequency_cm-1": 27, "speed_km_per_s": 4.4, "lifetime_ps": 59, "percent_of_heat": 1.4}, {"branch": 3, "at": "q = (1/17, 0, 0)", "equivalent_wavevectors": 2, "frequency_cm-1": 30, "speed_km_per_s": 5.5, "lifetime_ps": 43, "percent_of_heat": 1.4}, {"branch": 3, "at": "q = (0, 1/5, 1/13)", "equivalent_wavevectors": 4, "frequency_cm-1": 36, "speed_km_per_s": 4.5, "lifetime_ps": 34, "percent_of_heat": 1.3}, {"branch": 3, "at": "q = (1/17, 0, 1/13)", "equivalent_wavevectors": 4, "frequency_cm-1": 36, "speed_km_per_s": 5.1, "lifetime_ps": 26, "percent_of_heat": 1.2}], "heat_capacity_weighted_anharmonic_linewidth_percent_of_frequency": 2.3, "cubic_forces_at_classical_thermal_displacements_percent_of_harmonic": 25, "four_phonon_percent_of_heat_carrying_phonons_scattering": 19, "tunnelling_percent_of_conductivity": 2}, "structure": {"cell": {"a": 3.677, "b": 11.139, "c": 5.365}, "sites": [["Ga", "4d", 0, 0.1592, 0], ["S", "2a", 0, 0, 0.2434], ["S", "4d", 0, 0.3337, 0.236]], "relaxed_in": "r²SCAN", "starting_structure": "a calculated one from the Alexandria database"}, "ground_state": {"method": "r²SCAN", "program": "dft", "energy_above_hull_meV_per_atom": 0, "magnetic_order": "none"}, "notes_on_the_results": {"notes": ["The conductivity would be 33% higher without four-phonon scattering, and 2% lower in the relaxation-time approximation.", "Our own correction for the longest sound waves, which phono3py's mesh samples poorly, gives 9% of the conductivity.", "By the fitted force constants, the lowest optical mode at Γ is 88 cm⁻¹, moving the atoms mostly along a, with 89% of its kinetic energy on S (86% on S1) and 11% on Ga; and the lowest mode of the waves that double the cell, at the zone-boundary point q = (0, 0, 1) ≡ (0, 1, 0), is 40 cm⁻¹, moving the atoms mostly along a, with 69% of its kinetic energy on Ga and 31% on S (31% on S2). Under 40 cm⁻¹ the fit can be off by tens of cm⁻¹, and can hide a weak instability.", "A separate calculation of its harmonic spectrum, by frozen waves, found no imaginary mode at its own wavevectors."]}, "run_times": {"this_property": ["Drawing of randomly displaced supercells: 1 s on 4 vCPUs (Intel Xeon).", "r²SCAN single point, 210 runs: from 9 s (20 atoms, 12 k-points) to 53 s (30 atoms, 12 k-points) on 4 vCPUs (AMD EPYC), summing to 72 min.", "r²SCAN single point, 12 runs (30 atoms): from 10 s (18 k-points) to 24 s (24 k-points) on 16 vCPUs, summing to 2.9 min.", "r²SCAN DFPT permittivity and Born charges with their ground state (5 atoms, 128 k-points, further k-points of its own for the field's response): 54 s on 4 vCPUs (AMD EPYC).", "phono3py and FourPhonon, phonon Boltzmann transport with three-phonon scattering and randomly sampled four-phonon processes, after a fit of force constants to given forces (5 atoms, 2,210 three-phonon q-points): 3.6 min on 16 vCPUs (Intel Xeon).", "Together these used 6.6 vCPU-hours."]}}